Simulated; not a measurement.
{"formula": "Gd2AuGe", "space_group": "Amm2", "property": "Bader charges", "method": {"name": "r²SCAN, with Bader's analysis of the density", "program": "our DFT code", "known_error": "In our tests on over 100 crystals, our DFT code's and VASP's mean charges of an element differed by 0.01 e in the median, and by about 0.3 e at most, in perchlorates, where our DFT code's match a calculation with all the electrons."}, "notes": ["A Bader charge is not an oxidation state: in a salt it's usually smaller, and in an alloy it also counts how the atoms share the space.", "Our own script averages the atoms' charges, and gives any maximum of the density on a bond between two like atoms of a non-metal or metalloid to those atoms.", "Electrons between the atoms, as in an electride, count as an atom's unless the density has a maximum there.", "The values leave out spin–orbit coupling.", "The remaining notes are on the crystal's structure and ground state.", "r²SCAN can choose the wrong magnetic order in a metal."], "structure": {"cell": {"a": 4.293, "b": 4.115, "c": 11.041}, "sites": [["Gd", "2a", 0, 0, 0], ["Gd", "2b", 0.5, 0, 0.2774], ["Au", "2a", 0, 0, 0.7216], ["Ge", "2b", 0.5, 0, 0.5547]], "relaxed_in": "r²SCAN", "starting_structure": "a calculated one from the Open Quantum Materials Database"}, "values": {"mean_charges_e": {"Gd": 1.55, "Au": -1.62, "Ge": -1.47}, "mean_basin_volumes_Å3": {"Gd": 19.1, "Au": 30.6, "Ge": 28.7}}, "ground_state": {"method": "r²SCAN", "program": "our DFT code", "energy_above_hull_meV_per_atom": 1, "magnetic_order": "ferromagnetic"}, "run_times": {"this_property": ["Our DFT code, r²SCAN single point with Bader charges (4 atoms, 2,304 k-points, spin-polarised): 3.2 min on 16 vCPUs (Intel Xeon)."]}}